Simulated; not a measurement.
{"formula": "AgTe", "space_group": "Pnma", "property": "a calculation that gave no result", "of": "the paramagnet's gap, local moments and mass enhancement, from its d electrons' repulsion", "method": {"name": "DFT+DMFT, starting from the crystal as relaxed in r²SCAN+rVV10", "program": "Quantum ESPRESSO 7.5", "settings": {"double_counting": "fixed", "kelvin": 600, "anion_u": true}, "in_general": "Dynamical mean-field theory solves open d shells' density–density repulsion by quantum Monte Carlo, without magnetic order, spin–orbit coupling or correlations between atoms. It starts from DFT, with a fixed U lowering anions' p levels. U is from linear response (±0.5 eV), and J 70% of the atom's. Gaps are mostly within 1 eV of measurement (Fe₂O₃'s is nearly doubled), γ within about threefold. Some Mott insulators stay metallic. Its bands are r²SCAN's, or PBEsol's if that loop fails, lets a d count run away or loses a high spin. In our tests its gaps on r²SCAN's and PBEsol's bands differed by up to about 0.8 eV, either way. On r²SCAN's its γ was lower in 9 of 10 metals, typically by 15%, and so further below measurement in 8. On r²SCAN's bands over a third of the high-spin oxides of Mn, Fe and Co didn't settle, and so got no values. On PBEsol's, the fluoride MnF₂'s gap is 2 to 4 eV too narrow. Quantum ESPRESSO gives the bands and U. TRIQS gives the orbitals and lattice sums, and w2dynamics the Monte Carlo, which TRIQS repeats. Our own scripts run the loop, fit the self-energy, and derive gaps, masses and γ."}, "notes": ["Its times may leave out other runs that it had begun."], "structure": {"cell": {"a": 19.889, "b": 8.942, "c": 4.656}, "sites": [["Ag", "4c", 0.0579, 0.25, 0.2106], ["Ag", "4c", 0.3457, 0.25, 0.2152], ["Ag", "8d", 0.0688, 0.0039, 0.6088], ["Te", "4c", 0.2402, 0.25, 0.8106], ["Te", "4c", 0.4747, 0.25, 0.7989], ["Te", "8d", 0.1586, 0.0227, 0.069]], "relaxed_in": "r²SCAN+rVV10", "starting_structure": "a measured one from the Crystallography Open Database"}, "notes_on_the_results": {"notes": ["In PBEsol without spin, the d shells of Ag1, Ag2 and Ag3 have under 0.25 states in the nearest 1.5 eV of the filled bands or of the empty ones. That is this method's cut-off, so it finds no open shell to correlate."]}, "run_times": {"this_calculation": ["Quantum ESPRESSO, PBEsol ground state with its orbital projections (32 atoms): 3.2 min on 16 vCPUs (Intel Xeon)."]}}